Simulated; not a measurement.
{"formula": "Y4Pt3Sn", "space_group": "Pmm2", "property": "relaxed structure and formation energy", "method": {"name": "r²SCAN", "program": "our DFT code", "known_error": "On alloys and other crystals with few anions or none in our tests, it missed measured formation enthalpies by 0.05 eV per atom and volumes by 1.5% on average. Its competing phases and elements may have used any of our builds. Put on one zero, their energies agreed within 0.13 meV per atom in nine of ten, but about one magnetic run in fifty ended in another state."}, "notes": ["A learned potential took the relaxation's first steps, and DFT finished it. No distortion of lower symmetry was looked for, except any that an order of spins or orbitals brings, so the crystal may be unstable against one.", "The values with spin–orbit coupling rest on a further run, with no atom moved. All the others leave it out. In our tests on six compounds, our DFT code and VASP differed by 0.01 eV per atom on average in the coupling's effect on the formation energy.", "The hull is built from a list of measured and predicted phases of these elements, in the same method. Most of those were relaxed by a learned potential and then loosely by DFT, which in a few left the potential's cell as it was.", "In our tests the cohesive energies of 22 transition metals missed by 0.4 eV per atom on average, and a compound carries its elements' errors in proportion.", "The states at the Fermi level are averaged over about 0.1 eV.", "A label such as Y1 counts that element's sites, in the structure's order.", "The formation energy is relative to hcp Y (ferromagnetic in r²SCAN, unlike the real metal; the moments lower that metal by about 40 meV per Y atom), fcc Pt and grey Sn.", "Our list of phases has no other structure of this formula, so none was compared.", "r²SCAN puts grey tin, the reference for Sn, about 0.1 eV per atom too far below white tin, the metal (against the real difference in Mehl et al., arXiv:2010.07168). So a metal's formation energy can be about 0.1 eV too high for each Sn atom, as our fit to measured intermetallics also finds, with a wide scatter. That changes its energy above the hull only where elemental Sn is a competing phase."], "values": {"formation_energy_eV_per_atom": -1.187, "energy_above_hull_meV_per_atom": 49, "cohesive_energy_eV_per_atom": 5.78, "band_gap_eV": 0.0, "states_at_fermi_level_per_eV_per_atom": 0.73, "unenhanced_sommerfeld_coefficient_mJ_per_K2_per_mol_of_atoms": 1.71, "density_g_per_cm3": 9.38, "volume_Å3_per_atom": 23.44, "magnetic_order": "none", "formation_energy_with_spin_orbit_eV_per_atom": -1.168, "band_gap_with_spin_orbit_eV": 0.0, "states_at_fermi_level_with_spin_orbit_per_eV_per_atom": 0.68, "dimensions_of_bonding": 3, "is_polar": true, "nearest_neighbours_Å": {"Y–Pt": 2.84, "Pt–Pt": 2.88, "Pt–Sn": 2.88}, "neighbours": {"Y1": "3 Pt (1 at 2.89 and 2 at 3.22 Å) and 4 Sn at 3.05 Å", "Y2": "5 Pt (1 at 2.84 and 4 at 3.04 Å) and 2 Sn at 3.17 Å", "Y3": "7 Pt (1 at 2.93, 4 at 3.02 and 2 at 3.09 Å) and 2 Y at 3.61 Å", "Y4": "6 Pt (2 at 2.97 and 4 at 3.00 Å), 1 Sn at 3.19 Å and 2 Y at 3.61 Å", "Pt1": "2 Pt at 2.88 Å and 7 Y (1 at 2.89, 4 at 3.00 and 2 at 3.09 Å)", "Pt2": "7 Y (1 at 2.84, 2 at 2.97 and 4 at 3.02 Å) and 2 Pt at 2.88 Å", "Pt3": "2 Sn at 2.88 Å and 7 Y (1 at 2.93, 4 at 3.04 and 2 at 3.22 Å)", "Sn": "2 Pt at 2.88 Å and 7 Y (4 at 3.05, 2 at 3.17 and 1 at 3.19 Å)"}, "shortest_distances_of_other_pairs_Å": {"Sn–Sn": 3.89}, "lowest_mixture_of_other_formulas": [{"formula": "YPt", "space_group": "Pnma", "share_of_atoms": 0.5, "formation_energy_eV_per_atom": -1.351, "structure_is_from": "the Materials Project"}, {"formula": "Y2PtSn", "space_group": "P2_1/m", "share_of_atoms": 0.5, "formation_energy_eV_per_atom": -1.12, "structure_is_from": "Alexandria"}], "energy_above_that_mixture_meV_per_atom": 49}, "structure": {"cell": {"a": 3.89, "b": 4.472, "c": 10.779}, "sites": [["Y", "1a", 0, 0, 0], ["Y", "1b", 0, 0.5, 0.3008], ["Y", "1c", 0.5, 0, 0.5095], ["Y", "1d", 0.5, 0.5, 0.7724], ["Pt", "1a", 0, 0, 0.7323], ["Pt", "1b", 0, 0.5, 0.5642], ["Pt", "1c", 0.5, 0, 0.2375], ["Sn", "1d", 0.5, 0.5, 0.0685]], "relaxed_in": "r²SCAN", "before_relaxation": {"source": "a guess, made by putting other elements into a known structure and scaling its cell", "space_group": "Pmm2", "cell": {"a": 3.958, "b": 4.409, "c": 10.892}, "sites": [["Y", "1a", 0, 0, 0], ["Y", "1b", 0, 0.5, 0.2814], ["Y", "1c", 0.5, 0, 0.4974], ["Y", "1d", 0.5, 0.5, 0.7758], ["Pt", "1a", 0, 0, 0.7279], ["Pt", "1b", 0, 0.5, 0.5535], ["Pt", "1c", 0.5, 0, 0.2215], ["Sn", "1d", 0.5, 0.5, 0.0569]]}}, "notes_on_the_results": {"notes": ["No lower state came from starting with parallel or opposed spins."]}, "run_times": {"relaxation_and_ground_state": ["The learned potential PET-MAD, first guess at the structure, which DFT may not use (8 atoms): 13 s on 4 vCPUs (AMD EPYC).", "Our DFT code, r²SCAN single point, 10 runs (8 atoms): from 13 s (168 k-points, light settings) to 33 s (60 k-points, spin-polarised) on 4 vCPUs, summing to 4.0 min.", "Our DFT code, r²SCAN single point, 2 runs (16 atoms, 96 k-points, spin-polarised, light settings): 20 to 29 s each on 16 vCPUs (AMD EPYC).", "Our DFT code, r²SCAN relaxation (8 atoms, 210 k-points, 5 steps): 10 s on 16 vCPUs (AMD EPYC).", "Our DFT code, r²SCAN single point with band energies (8 atoms, 240 k-points, bands at 225 k-points): 12 s on 16 vCPUs (AMD EPYC).", "Our DFT code, r²SCAN single point with density of states (8 atoms, 120 k-points, 960-point k-mesh for the density of states): 12 s on 16 vCPUs (AMD EPYC).", "Our DFT code, r²SCAN+SOC single point with density of states (8 atoms, 120 k-points, 960-point k-mesh for the density of states): 33 s on 16 vCPUs (AMD EPYC).", "Together these used 48 vCPU-minutes."]}}